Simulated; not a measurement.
{"formula": "C16H19ClFN", "space_group": "P-1", "property": "relaxed structure and formation energy", "method": {"name": "r²SCAN+rVV10", "program": "dft", "known_error": "On molecular and organic crystals with hydrogen in our tests, none with a Hubbard U, it put 14 formation energies 0.1 eV per atom below their measured enthalpies, and made volumes 5% too small, on average. Its competing phases and elements may have used any of our builds. Put on one zero, their energies agreed within 0.13 meV per atom in nine of ten, but about one magnetic run in fifty ended in another state."}, "notes": ["The hull is built from a list of measured and predicted phases of these elements, in the same method. Most of those were relaxed by a learned potential and then loosely by DFT, which in a few left the potential's cell as it was.", "The formation energy leaves out zero-point energy, which matters with so much hydrogen, and in our tests those of compounds rich in N–H bonds lay 0.06 to 0.19 eV per atom below their measured enthalpies.", "The cohesive energy is relative to free atoms, and not to free molecules.", "An organic compound can lie far above the hull and still keep, since its bonds change only over high barriers.", "The groups are judged by their atoms' distances, and leave out bonds to metals.", "A label such as C1 counts that element's sites, in the structure's order.", "The formation energy is relative to graphite, H₂ molecules, N₂ molecules, Cl₂ molecules and F₂ molecules.", "Our list of phases has no other structure of this formula, so none was compared.", "In a crystal of molecules, the gap in r²SCAN+rVV10 was typically 35 to 45% narrower than by G₀W₀ in our tests."], "values": {"formation_energy_eV_per_atom": -0.157, "energy_above_hull_meV_per_atom": 161, "cohesive_energy_eV_per_atom": 4.76, "band_gap_eV": 4.2, "gap_is_direct": false, "least_direct_gap_eV": 4.22, "density_g_per_cm3": 1.33, "volume_Å3_per_atom": 9.2, "magnetic_order": "none", "covalent_groups_of_non_metals_per_formula_unit": {"C16H19FN": 1}, "dimensions_of_bonding": 0, "is_polar": false, "nearest_neighbours_Å": {"H–N": 1.06, "C–H": 1.08, "C–C": 1.39, "C–F": 1.41, "H–Cl": 1.97}, "neighbours": {"C1, C2, C3, C4, C7, C11, C12, C13, C15 and C16": "1 H at 1.08 to 1.09 Å and 2 C at 1.39 to 1.40 Å (C–C–C 120 to 121°)", "C5, C8 and C9": "2 H at 1.09 Å (109° apart), 1 C at 1.50 Å and 1 N at 1.50 to 1.51 Å (C–C–N 113 to 114°)", "C6 and C10": "3 C at 1.39 to 1.50 Å", "C14": "2 H at 1.09 Å (110° apart), 1 F at 1.41 Å and 1 C at 1.50 Å (F–C–C 111°)", "H1, H2, H3, H4, H5, H6, H7, H8, H9, H10, H11, H12, H13, H14, H16, H17, H18 and H19": "1 C at 1.08 to 1.09 Å", "H15": "1 N at 1.06 Å, facing 1 Cl at 1.97 Å (N–H···Cl 167°)", "N": "1 H at 1.06 Å and 3 C (2 at 1.50 and 1 at 1.51 Å)", "Cl": "1 H at 1.97 Å", "F": "1 C at 1.41 Å"}, "lowest_mixture_of_other_formulas": [{"formula": "CH4", "space_group": "I-43m", "share_of_atoms": 0.461, "formation_energy_eV_per_atom": -0.258, "structure_is_from": "the Materials Project"}, {"formula": "C", "share_of_atoms": 0.329}, {"formula": "NH4Cl", "space_group": "P-43m", "share_of_atoms": 0.105, "formation_energy_eV_per_atom": -0.706, "structure_is_from": "the Materials Project"}, {"formula": "NH4(HF)3F", "space_group": "R3c", "share_of_atoms": 0.079, "formation_energy_eV_per_atom": -1.365, "structure_is_from": "the Materials Project"}, {"formula": "NH4(HCl)3Cl", "space_group": "R3c", "share_of_atoms": 0.026, "formation_energy_eV_per_atom": -0.674, "structure_is_by_analogy": true}], "energy_above_that_mixture_meV_per_atom": 161}, "structure": {"cell": {"a": 6.679, "b": 9.887, "c": 11.835, "alpha": 111.94, "beta": 90.13, "gamma": 104.13}, "sites": [["C", "2i", 0.0131, 0.1487, 0.3885], ["C", "2i", 0.0419, 0.0739, 0.2668], ["C", "2i", 0.0818, 0.332, 0.9536], ["C", "2i", 0.1073, 0.2596, 0.0312], ["C", "2i", 0.1105, 0.232, 0.6135], ["C", "2i", 0.147, 0.1563, 0.4827], ["C", "2i", 0.2059, 0.0072, 0.239], ["C", "2i", 0.2124, 0.4547, 0.8085], ["C", "2i", 0.2367, 0.4908, 0.6125], ["C", "2i", 0.2366, 0.3623, 0.881], ["C", "2i", 0.2856, 0.2116, 0.0331], ["C", "2i", 0.31, 0.0879, 0.4536], ["C", "2i", 0.34, 0.014, 0.3321], ["C", "2i", 0.3854, 0.6455, 0.6681], ["C", "2i", 0.4166, 0.315, 0.8841], ["C", "2i", 0.4383, 0.2377, 0.9583], ["H", "2i", 0.0469, 0.7547, 0.3789], ["H", "2i", 0.0594, 0.6334, 0.0506], ["H", "2i", -0.0114, 0.2415, 0.0904], ["H", "2i", 0.0647, 0.9335, 0.8057], ["H", "2i", 0.1148, 0.7993, 0.5886], ["H", "2i", 0.0556, 0.4695, 0.8074], ["H", "2i", 0.0757, 0.4972, 0.6103], ["H", "2i", 0.1369, 0.1676, 0.6667], ["H", "2i", 0.2275, 0.9485, 0.1442], ["H", "2i", 0.2719, 0.4369, 0.5188], ["H", "2i", 0.3074, 0.1557, 0.0935], ["H", "2i", 0.3229, 0.5658, 0.8484], ["H", "2i", 0.4034, 0.6943, 0.5987], ["H", "2i", 0.415, 0.0951, 0.5269], ["H", "2i", 0.4095, 0.382, 0.6732], ["H", "2i", 0.4674, 0.9615, 0.3095], ["H", "2i", 0.4224, 0.7997, 0.0398], ["H", "2i", 0.4601, 0.6604, 0.1709], ["H", "2i", 0.4632, 0.3572, 0.299], ["N", "2i", 0.2534, 0.3886, 0.6771], ["Cl", "2i", 0.2938, 0.5946, 0.3499], ["F", "2i", 0.3065, 0.7426, 0.7679]], "relaxed_in": "r²SCAN+rVV10", "before_relaxation": {"source": "a measured one from the Crystallography Open Database", "space_group": "P-1", "cell": {"a": 6.821, "b": 10.177, "c": 12.07, "alpha": 110.74, "beta": 90.8, "gamma": 103.32}, "sites": [["C", "2i", 0.0159, 0.1604, 0.4056], ["C", "2i", 0.033, 0.0864, 0.2858], ["C", "2i", 0.1017, 0.3277, 0.9451], ["C", "2i", 0.12, 0.2511, 0.0182], ["C", "2i", 0.1261, 0.2396, 0.6202], ["C", "2i", 0.1519, 0.1644, 0.4923], ["C", "2i", 0.188, 0.0225, 0.2526], ["C", "2i", 0.2331, 0.4511, 0.8091], ["C", "2i", 0.2411, 0.4867, 0.6148], ["C", "2i", 0.2538, 0.3571, 0.8788], ["C", "2i", 0.291, 0.2008, 0.0209], ["C", "2i", 0.3073, 0.0984, 0.4578], ["C", "2i", 0.321, 0.0267, 0.3396], ["C", "2i", 0.3832, 0.6349, 0.6635], ["C", "2i", 0.4243, 0.3072, 0.8821], ["C", "2i", 0.443, 0.2265, 0.9536], ["H", "2i", 0.0129, 0.7529, 0.3741], ["H", "2i", 0.0151, 0.6409, 0.0586], ["H", "2i", 0.0177, 0.2338, 0.0651], ["H", "2i", 0.0624, 0.919, 0.7723], ["H", "2i", 0.0879, 0.7931, 0.5733], ["H", "2i", 0.0985, 0.4677, 0.8144], ["H", "2i", 0.1031, 0.4969, 0.6174], ["H", "2i", 0.1485, 0.1799, 0.6641], ["H", "2i", 0.202, 0.977, 0.1725], ["H", "2i", 0.2609, 0.4403, 0.5319], ["H", "2i", 0.3019, 0.1486, 0.0693], ["H", "2i", 0.3296, 0.5446, 0.8465], ["H", "2i", 0.3978, 0.6761, 0.6019], ["H", "2i", 0.4036, 0.1025, 0.515], ["H", "2i", 0.405, 0.379, 0.672], ["H", "2i", 0.4239, 0.9794, 0.3181], ["H", "2i", 0.4423, 0.8084, 0.0451], ["H", "2i", 0.4721, 0.673, 0.1634], ["H", "2i", 0.4845, 0.3726, 0.3131], ["N", "2i", 0.266, 0.3901, 0.6796], ["Cl", "2i", 0.2899, 0.5956, 0.3465], ["F", "2i", 0.3118, 0.7269, 0.762]]}}, "measured": ["Measured at an unlisted temperature: a = 6.821 Å, b = 10.177 Å, c = 12.070 Å, α = 110.74°, β = 90.80° and γ = 103.32° (Briggs et al., Organic & biomolecular chemistry, 2004; COD 7151590). The relaxed volume is 7.8% smaller. In the measured cell, the relaxed fractional coordinates put every atom but H within 0.24 Å of its measured place, and every H within 0.44 Å. A measured place of H is often rough, above all where it was found with X-rays, which hardly see H and put it too near the atom that it is bonded to."], "notes_on_the_results": {"notes": ["DFT reaches this structure both by itself and after a learned potential has taken the relaxation's first steps. No distortion of lower symmetry was looked for, except any that an order of spins or orbitals brings, so the crystal may be unstable against one.", "Its volume ends 8% smaller than in the measured structure from which it began. The calculation leaves out thermal and zero-point expansion.", "The strongest bonds, judged by their lengths, form separate C₁₆H₁₉NF groups and single Cl atoms, and the shortest contact between those is H–Cl at 1.97 Å. Between atoms other than H it is N–Cl at 3.01 Å.", "No moments survive from a start with parallel spins.", "The band gap is indirect, from the zone-boundary point k = (0.5, −0.5, 0.5) to the zone-boundary point k = (0.5, 0, 0). The least direct gap lies at the zone-boundary point k = (0.5, 0, 0). Here k is in the reciprocal axes of the conventional cell."]}, "run_times": {"relaxation_and_ground_state": ["The learned potential PET-MAD, first guess at the structure, which DFT may not use (76 atoms): 58 s on 4 vCPUs (AMD EPYC).", "r²SCAN+rVV10 single point, 2 runs (76 atoms, 18 k-points, spin-polarised): 26 to 43 s each on 16 vCPUs (Intel Xeon).", "r²SCAN+rVV10 relaxation, 4 runs (76 atoms): from 8 s (12 k-points, 5 steps) to 68 s (18 k-points, 14 steps) on 16 vCPUs, summing to 2.3 min.", "r²SCAN+rVV10 single point with band energies, 3 runs (76 atoms, 18 k-points): from 12 s (bands at 44 k-points) to 50 s (bands at 70 k-points) on 16 vCPUs, summing to 77 s.", "Together these used 79 vCPU-minutes."]}}